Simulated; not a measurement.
{"formula": "CuIrS4", "space_group": "P2_1/c", "property": "optical response and colour of a metal", "method": {"name": "r²SCAN", "program": "dft", "known_error": "In our tests on 21 metals, its reflectance near 633 nm missed the measured one by 4 percentage points in the median, but by 19 to 28 in copper, TiN and AuAl₂, and in an earlier test by 38 in VN."}, "notes": ["The spectrum is that of independent particles, without local fields or spin–orbit coupling. The free electrons' damping isn't calculated, but taken as 0.1 eV. The transitions between bands are smeared by 0.1 eV, and their lifetimes, which would smooth peaks and dips, are left out.", "A reflectance is a flat surface's at normal incidence, and the colour is that of its mirror reflection in daylight. They and ε are means over polarisations. The film is free-standing and has that mean ε, and the sunlight is AM1.5G. The sphere is far smaller than the wavelength, and a value for a range is a mean over photon energy. The dip is the lowest clear local minimum from 390 to 750 nm, and its place is only rough.", "The remaining notes are on the crystal's structure and ground state.", "r²SCAN puts Cu's and Ag's filled d levels too high, so such a compound's gap is typically 0.6 to 1.1 eV too narrow, and can close."], "structure": {"cell": {"a": 5.797, "b": 5.716, "c": 5.707, "beta": 91}, "sites": [["Cu", "2a", 0, 0, 0], ["Ir", "2d", 0.5, 0, 0.5], ["S", "4e", 0.1094, 0.1009, 0.3954], ["S", "4e", 0.397, 0.6158, 0.3833]], "relaxed_in": "r²SCAN", "starting_structure": "a calculated one from the Alexandria database"}, "values": {"unscreened_plasma_energy_of_free_electrons_eV": null, "polarisation_of_plasmon_and_onset": "none, as they are those of the mean ε", "lowest_plasmon_eV": null, "interband_onset_eV": null, "reflectance_percent": {"450 nm": 32, "550 nm": 34, "633 nm": 41, "650 nm": 43}, "permittivity_at_633_nm": {"ε1": 5.2, "ε2": 13}, "dip_in_reflectance": {"wavelength_nm": 500, "reflectance_percent": 27}, "interband_ε2": {"0.5 eV": 13, "0.75 eV": 7.5, "1 eV": 8.5, "1.25 eV": 11, "1.5 eV": 14, "2 eV": 12, "3 eV": 7.4, "5 eV": 9.8}, "colour_CIELAB": {"L*": 65, "a*": 7, "b*": 4, "C*": 8}, "sunlight_absorbed_by_an_opaque_piece_percent": 62, "daylight_through_a_10_nm_film_percent": 44, "width_of_hyperbolic_range_eV": 0.0, "absorption_of_a_small_sphere_in_water_um2_per_um3": {"400 to 700 nm": 12, "700 to 1350 nm": 3.9}, "mean_interband_ε2_from_800_to_2500_nm": 9.9}, "ground_state": {"method": "r²SCAN", "program": "dft", "energy_above_hull_meV_per_atom": 55, "magnetic_order": "none"}, "notes_on_the_results": {"notes": ["In this method it is a semimetal, whose few free carriers depend on how the Fermi level is smeared. Their plasma energy comes out about 1.5 eV (1.8 at 23° from c, 1.3 at 24° from a and 1.1 along b), which is too rough to count as a value, and the plasmon gets none either.", "Up to 8 eV, the mean ε₂ of the transitions between bands has local peaks of 15 at 1.7 eV and 12 at 4.6 eV. It is already over 1 at 0.3 eV, the lowest energy that is looked at, so no onset is given.", "At 633 nm, depending on the polarisation, the reflectance runs from 39 to 45%, a contrast of 6 points.", "Between 0.5 and 5 eV, a small sphere of it in water absorbs with its most prominent peak at 2.36 eV, where its cross-section for each volume is 15 μm² per μm³ and ε is 3.2 + 6.8i for the polarisation that absorbs most. By 5 eV that cross-section has risen further, to 40. The sphere's plasmon needs ε₁ near −3.5 and a small ε₂.", "From 0.3 eV, the lowest energy that is looked at, to 0.57 eV, ε₁ is negative for one polarisation and positive for another, and that is the widest of several such stretches. But to count as hyperbolic it has to be larger in size than ε₂ in both, and no such range is 0.05 eV wide. Within that stretch it comes nearest at 0.45 eV, where ε is −11 + 18i perpendicular to the ab plane and 6.0 + 8.4i along a."]}, "run_times": {"this_property": ["r²SCAN single point with independent-particle optics (12 atoms, 320 k-points, 80-point k-mesh for the optics, 129 bands, k·p interpolation between the k-points): 28 s on 16 vCPUs (AMD EPYC)."]}}